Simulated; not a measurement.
{"formula": "KTiPSe5", "space_group": "C2/m", "property": "refractive index and optical absorption", "method": {"name": "r²SCAN+rVV10 by independent particles, moved to HSE06's gap, without excitons, local fields, phonons or spin–orbit coupling", "program": "dft", "known_error": "In our tests on 54 crystals with direct gaps over 1.2 eV, it missed the refractive index measured below the gap by 3% on average, while Abbe numbers were about a quarter too high, and absorption near the edge was often only half the measured."}, "notes": ["The onsets share the error of HSE06's gap. In our tests on 150 semiconductors to which it gave 1 to 4 eV, HSE06 missed the measured gap by 0.3 eV on average, and was up to about 1 eV too narrow in ionic ones.", "Coordinates of k are in the reciprocal axes of the conventional cell."], "caution": "The crystal's structure or ground state is in some doubt; see the notes after the results.", "structure": {"cell": {"a": 18.388, "b": 7.361, "c": 6.582, "beta": 98.51}, "sites": [["K", "4i", 0.229, 0, 0.2269], ["Ti", "4g", 0, 0.2243, 0], ["P", "4i", 0.3631, 0, 0.7822], ["Se", "4i", 0.0622, 0, 0.8162], ["Se", "4i", 0.2447, 0, 0.7362], ["Se", "4i", 0.4143, 0, 0.1137], ["Se", "8j", 0.0861, 0.2591, 0.3412]], "relaxed_in": "r²SCAN+rVV10", "starting_structure": "a calculated one from the Materials Project"}, "values": {"refractive_index_at_long_wavelengths": 2.65, "electronic_permittivity": 7.05, "refractive_index_at_589_nm": 3.61, "refractive_index_at_589_nm_by_polarisation": {"at 14° from c": 2.84, "at 23° from a": 3.16, "along b": 4.83}, "birefringence_at_long_wavelengths": 0.326, "birefringence_at_589_nm": 1.993, "abbe_number": null, "onset_of_direct_absorption_at_1_per_μm_eV": 1.78, "onset_above_band_gap_eV": 0.14, "onset_of_direct_absorption_at_10_per_μm_eV": 2.06, "direct_absorption_at_589_nm_per_μm": 16, "efficiency_of_an_ideal_solar_cell_0.5_μm_thick_by_direct_absorption_percent": 24.2}, "ground_state": {"method": "r²SCAN+rVV10", "program": "dft", "energy_above_hull_meV_per_atom": 0, "magnetic_order": "none"}, "notes_on_the_results": {"notes": ["Every transition is moved up by 0.60 eV, which makes the least direct gap 1.76 eV, as in HSE06. The band gap in HSE06 is 1.64 eV, and without phonons nothing is absorbed between the two.", "The transition across r²SCAN+rVV10's least direct gap, at a point near k = (1, 0.04, 0), is weak: its Kane energy 2|p|²/m is 0.10 eV, as a mean over polarisations. The first transition at that point whose mean Kane energy is 1 eV or more lies 2.26 eV higher.", "Some polarisation reaches 1 per μm at 1.76 eV, and at 1.94 eV all of them do, a spread of 0.18 eV. The first polarisation lies at 14° from c and the last nearly perpendicular to the bc plane, 72° apart.", "Up to 9 eV, the mean ε₂, smoothed, has peaks of 6.8 at 2.2 eV, 6.6 at 5.0 eV, 6.5 at 5.7 eV and 5.9 at 8.4 eV.", "Light of 589 nm lies above the direct gap, so the index there is the real part of a complex one, which we haven't tested and which can change fast with the wavelength. The mean index doesn't rise from 656 nm to 486, where it is 3.24 and 2.80, so it has no Abbe number.", "The mean indices, the absorption, its onsets and the efficiency are from n and k averaged over the three principal polarisations, whose permittivities are the eigenvalues of the complex tensor. The electronic permittivity is the mean of those eigenvalues in the static limit, and so needn't be the mean index squared. At 589 nm the three polarisations have indices of 2.84, 3.15 and 4.83, and coefficients 4πk/λ of 5.7, 5.2 and 36 per μm. The onsets that are given for single polarisations are for linear ones, which needn't be these. Where the polarisations differ much, a real film or powder can be far from their mean, depending on its grains' size and orientation.", "Sunlight (AM1.5G) offers 24.3 mA/cm² above the band gap of 1.64 eV, of which a film 500 nm thick on a mirror, with no reflection at its front, absorbs 19.6 by direct transitions. With only the radiative loss of a perfect absorber with that gap, a film's efficiency would be 24.2%.", "The remaining notes are on the crystal's structure and ground state.", "At its size, the gap in r²SCAN+rVV10 is typically 20 to 40% too narrow, by our tests, and can be under half the real one."]}, "run_times": {"this_property": ["HSE06 single point with band energies (16 atoms, 48 k-points, bands at 6 k-points): 47 s on 32 vCPUs (AMD EPYC).", "r²SCAN+rVV10 single point with independent-particle optics (16 atoms, 48 k-points, 89 empty bands): 18 min on 4 vCPUs (AMD EPYC).", "r²SCAN+rVV10 single point with independent-particle optics (16 atoms, 48 k-points, 1 k-point for the optics, 35 empty bands): 18 s on 16 vCPUs (AMD EPYC).", "Together these used 1.7 vCPU-hours."]}}